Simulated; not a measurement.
{"formula": "MnCu5Sn2", "space_group": "P4/mmm", "property": "relaxed structure and formation energy", "method": {"name": "r²SCAN", "program": "dft", "known_error": "On magnetic metals in our tests, it missed measured formation enthalpies by 0.08 eV per atom and volumes by 2% on average. Its competing phases and elements may have used any of our builds. Put on one zero, their energies agreed within 0.13 meV per atom in nine of ten, but about one magnetic run in fifty ended in another state."}, "notes": ["The values with spin–orbit coupling rest on a further run, with no atom moved and the spins started along c. All the others leave it out.", "The hull is built from a list of measured and predicted phases of these elements, in the same method. Most of those were relaxed by a learned potential and then loosely by DFT, which in a few left the potential's cell as it was.", "In our tests the cohesive energies of 22 transition metals missed by 0.4 eV per atom on average, and a compound carries its elements' errors in proportion.", "The states at the Fermi level are averaged over about 0.1 eV.", "A label such as Cu1 counts that element's sites, in the structure's order.", "The formation energy is relative to antiferromagnetic δ-Mn (lower in r²SCAN than its usual form), fcc Cu and grey Sn.", "Our list of phases has no other structure of this formula, so none was compared.", "r²SCAN puts grey tin, the reference for Sn, about 0.1 eV per atom too far below white tin, the metal (against the real difference in Mehl et al., arXiv:2010.07168). So a metal's formation energy can be about 0.1 eV too high for each Sn atom, as our fit to measured intermetallics also finds, with a wide scatter. That changes its energy above the hull only where elemental Sn is a competing phase.", "r²SCAN can give a metal moments that are too large, or that the real one lacks, and can choose the wrong order."], "caution": "Some of these results are doubtful; see the notes after them.", "values": {"formation_energy_eV_per_atom": 0.049, "energy_above_hull_meV_per_atom": 82, "cohesive_energy_eV_per_atom": 3.6, "band_gap_eV": 0.0, "states_at_fermi_level_per_eV_per_atom": 0.27, "unenhanced_sommerfeld_coefficient_mJ_per_K2_per_mol_of_atoms": 0.64, "density_g_per_cm3": 8.75, "volume_Å3_per_atom": 14.48, "magnetic_order": "ferromagnetic", "kind_of_order_is_decided_in_this_method": true, "net_moment_μB_per_formula_unit": 3.86, "formation_energy_with_spin_orbit_eV_per_atom": 0.05, "band_gap_with_spin_orbit_eV": 0.0, "states_at_fermi_level_with_spin_orbit_per_eV_per_atom": 0.28, "dimensions_of_bonding": 3, "is_polar": false, "nearest_neighbours_Å": {"Cu–Cu": 2.66, "Cu–Sn": 2.66, "Mn–Cu": 2.72}, "neighbours": {"Mn": "8 Cu at 2.72 Å and 4 Sn at 2.85 Å [cuboctahedron]", "Cu1": "8 Cu at 2.66 Å and 4 Sn at 2.85 Å [cuboctahedron]", "Cu2": "6 Cu (2 at 2.66 and 4 at 2.85 Å), 4 Sn (2 at 2.66 and 2 at 2.72 Å) and 2 Mn at 2.72 Å [cuboctahedron]", "Sn1": "12 Cu (8 at 2.66 and 4 at 2.85 Å) [cuboctahedron]", "Sn2": "8 Cu at 2.72 Å and 4 Mn at 2.85 Å [cuboctahedron]"}, "lowest_mixture_of_other_formulas": [{"formula": "Cu", "share_of_atoms": 0.5}, {"formula": "MnCuSn", "space_group": "F-43m", "share_of_atoms": 0.375, "formation_energy_eV_per_atom": -0.088, "structure_is_from": "our own calculations"}, {"formula": "Sn", "share_of_atoms": 0.125}], "energy_above_that_mixture_meV_per_atom": 82}, "structure": {"cell": {"a": 4.03, "c": 7.129}, "sites": [["Mn", "1a", 0, 0, 0], ["Cu", "1d", 0.5, 0.5, 0.5], ["Cu", "4i", 0, 0.5, 0.2563], ["Sn", "1b", 0, 0, 0.5], ["Sn", "1c", 0.5, 0.5, 0]], "relaxed_in": "r²SCAN", "before_relaxation": {"source": "a calculated one from the Open Quantum Materials Database", "space_group": "P4/mmm", "cell": {"a": 4.325, "c": 6.194}, "sites": [["Mn", "1a", 0, 0, 0], ["Cu", "1d", 0.5, 0.5, 0.5], ["Cu", "4i", 0, 0.5, 0.2542], ["Sn", "1b", 0, 0, 0.5], ["Sn", "1c", 0.5, 0.5, 0]]}}, "notes_on_the_results": {"notes": ["DFT reaches this structure both by itself and after a learned potential has taken the relaxation's first steps. No distortion of lower symmetry was looked for, except any that an order of spins or orbitals brings, so the crystal may be unstable against one.", "The crystal's relaxation moved far from the starting structure."]}, "run_times": {"relaxation_and_ground_state": ["The learned potential PET-OMat, first guess at the structure, which DFT may not use (8 atoms): 9 s on 4 vCPUs (AMD EPYC).", "r²SCAN single point, 15 runs (spin-polarised): from 9 s (8 atoms, 72 k-points) to 28 s (16 atoms, 196 k-points, light settings) on 4 vCPUs (Intel Xeon), summing to 4.6 min.", "r²SCAN single point, 4 runs (16 atoms, spin-polarised): from 16 s (250 k-points, light settings) to 30 s (360 k-points) on 16 vCPUs (Intel Xeon), summing to 90 s.", "r²SCAN relaxation, 4 runs (spin-polarised): from 17 s (8 atoms, 384 k-points, 11 steps) to 35 s (8 atoms, 360 k-points, 12 steps) on 16 vCPUs (Intel Xeon), summing to 1.7 min.", "r²SCAN relaxation (8 atoms, 150 k-points, spin-polarised, 4 steps): 21 s on 4 vCPUs (Intel Xeon).", "r²SCAN relaxation (16 atoms, 192 k-points, spin-polarised, 8 steps): 12 min on 16 vCPUs (Intel Xeon).", "r²SCAN single point, 2 runs (16 atoms, 360 k-points, spin-polarised): 4.6 to 5.6 min each on 16 vCPUs (Intel Xeon).", "r²SCAN single point with band energies (8 atoms, 720 k-points, bands at 175 k-points, spin-polarised): 19 s on 16 vCPUs (Intel Xeon).", "r²SCAN single point with density of states (8 atoms, 144 k-points, 1,152-point k-mesh for the density of states, spin-polarised): 36 s on 4 vCPUs (Intel Xeon).", "r²SCAN+SOC single point with density of states (8 atoms, 144 k-points, 1,152-point k-mesh for the density of states): 35 s on 16 vCPUs (Intel Xeon).", "Together these used 7.4 vCPU-hours."]}}